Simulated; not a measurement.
{"material": "amorphous Al₆₉Si₃₁ oxide", "family": "silicate glasses and oxynitrides", "design": {"base": "Al", "second": "Si", "second_percent": 31, "third": null, "third_percent": 0, "fourth": null, "fourth_percent": 0, "nitrogen": 0}, "nominal_atomic_percent": {"Al": 25.99, "O": 62.34, "Si": 11.68}, "method": "The learned potential PET-MAD-S 1.6 cooled 6 melts of about 100 atoms (starting temperature 3700 to 4400 K) at 81 to 96 K/ps, with its pressure corrected to DFT's, to 45% of their starting temperature, and then to 300 K in a few ps. r²SCAN+rVV10 then relaxed each glass's atoms and volume at 0 K. Springs kept the hot anions from pairing. So fast a quench leaves more disorder than a real glass has, and the composition may really crystallise or unmix. VASP then calculated the cells in r²SCAN+rVV10 at one k-point, without spin. A cell counts as relaxed if no force is over 0.15 eV/Å. A learned potential proposes how the ions follow a strain or a field, and directions in which it slides are pinned. That can leave one cell's modulus a fifth too high. The moduli are Voigt's averages, an upper bound. Neighbours are counted within 1.32 times the cation's usual distance to its three nearest anions, and their means are over the cations. The mean bond length averages each kind of bond's median. The formation energy is from the elements' crystals and molecules, whose runs had their own cutoff and k-meshes, with no correction. The electrons' responses are plain r²SCAN's. The spectrum is of independent electrons on a finer mesh, with the empty bands raised by HSE06's shift. Tauc's line is fitted where α is 30,000 to 200,000 per cm, and no gap is given where it ends well below the cells' lowest transitions. The index is at 633 nm, from ε∞ in a finite field, with that spectrum's dispersion.", "check_against_measurements": {"summary": "Against measurements on dense films and bulk glasses of oxides and oxynitrides, this method's mean error, and its root-mean-square error in a change, were: density 1% low and 5% (45 cases); Young's modulus 18% low and 21% (29 cases); index 1% high and 3% (34 cases); dielectric constant κ 3% low and 37% (76 cases); Tauc gap 13% low and 23% (31 cases, and 1 with no value). Over amorphous materials of all sorts, they were 1% high and 2% for 50 bond lengths, and 1% high and 13% for 53 coordination numbers. No formation energy or thermal conductivity was compared.", "properties": {"density": {"bar": "met", "least_change_taken_as_resolved": "12%"}, "Young's modulus": {"bar": "missed, with an error in a change of 21% (23% among films), against a bar of 11% and 64% for predicting no change", "least_change_taken_as_resolved": "26%"}, "refractive index": {"bar": "missed, with an error in a change of 4.1% among films, against a bar of 3.5% and 19% for predicting no change", "least_change_taken_as_resolved": "7%"}, "dielectric constant κ": {"bar": "missed, with an error in a change of 37% (45% among films), against a bar of 15% and 90% for predicting no change", "least_change_taken_as_resolved": "57%"}, "Tauc gap": {"bar": "missed, with an error in a change of 23%, against a bar of 9% and 39% for predicting no change", "least_change_taken_as_resolved": "26%"}, "mean bond length": {"bar": "missed, with an error in a change of 2.7% among films, against a bar of 2% and 22% for predicting no change", "least_change_taken_as_resolved": "4%"}, "mean coordination number": {"bar": "missed, with an error in a change of 13% (15% among films), against a bar of 10% and 69% for predicting no change", "least_change_taken_as_resolved": "17%"}}}, "density_g_per_cm3": {"mean": 2.896, "standard_error": 0.024, "cells": 6}, "youngs_modulus_gpa": {"mean": 115.488, "standard_error": 7.392, "cells": 5}, "refractive_index": {"mean": 1.622, "standard_error": 0.006, "cells": 4}, "static_dielectric_constant": {"mean": 7.796, "standard_error": 0.414, "cells": 4}, "tauc_gap_ev": {"mean": 5.999, "standard_error": 0.02, "cells": 4}, "mean_coordination": {"mean": 4.385, "standard_error": 0.035, "cells": 6}, "mean_bond_length_angstrom": {"mean": 1.756, "standard_error": 0.003, "cells": 6}, "formation_energy_ev_per_atom": {"mean": -3.1, "standard_error": 0.006, "cells": 6}, "reuss_lower_bound_on_youngs_modulus_gpa": 100.98, "neighbours": {"Al": {"O": {"number": 4.532, "median_distance_angstrom": 1.807}}, "O": {"Al": {"number": 1.89, "median_distance_angstrom": 1.807}, "Si": {"number": 0.759, "median_distance_angstrom": 1.628}}, "Si": {"O": {"number": 4.057, "median_distance_angstrom": 1.628}}}, "spectrum": {"note": "Near and below the gap it includes the defect states that so fast a quench leaves.", "photon_energy_ev": [5.0, 5.5, 6.0, 6.5, 7.0, 7.5, 8.0, 8.5, 9.0], "epsilon_2": [0.0, 0.005, 0.018, 0.081, 0.173, 0.302, 0.52, 0.715, 0.909]}, "notes_on_the_results": {"remarks": ["Cell 3 gave no elastic constants. They came out unstable, which this method's noise can cause.", "HSE06's highest filled and lowest empty levels at Γ, which may be a defect's, lie 5.27, 5.59, 5.60, 5.87 eV apart in the cells. It puts the six levels on each side of the gap 1.16 eV further apart, on average, than r²SCAN does.", "Tauc's line is fitted to the cells' mean r²SCAN spectrum of independent electrons, raised by that much, where α is 30,000 to 200,000 cm⁻¹. α first reaches 10,000 cm⁻¹ at 6.40 eV and 100,000 cm⁻¹ at 7.95 eV.", "The cells' own indices are 1.627, 1.606, 1.623, 1.633, and those cells' mean density is 2.921 g/cm³."]}, "run_times": ["melt and quench on the learned potential PET-MAD-S 1.6, 6 runs (98 to 101 atoms): 2,888 to 3,543 s each on 4 vCPUs (Intel Xeon).", "r²SCAN+rVV10 relaxation in VASP, 6 runs (98 to 101 atoms): 196 to 472 s each on 16 vCPUs (AMD EPYC, Intel Xeon).", "r²SCAN response to a field in VASP, 4 runs (98 to 101 atoms): 432 to 685 s each on 16 vCPUs (AMD EPYC, Intel Xeon).", "r²SCAN+rVV10 force constants in VASP, 4 runs (98 to 101 atoms): 333 to 536 s each on 16 vCPUs (AMD EPYC, Intel Xeon).", "r²SCAN+rVV10 elastic constants in VASP, 5 runs (98 to 101 atoms): 475 to 720 s each on 16 vCPUs (AMD EPYC, Intel Xeon).", "HSE06 levels in VASP, 4 runs (98 to 101 atoms): 95 to 150 s each on 16 vCPUs (AMD EPYC, Intel Xeon).", "r²SCAN optical spectrum in VASP, 4 runs (98 to 101 atoms): 277 to 398 s each on 16 vCPUs (Intel Xeon).", "r²SCAN response to a field in VASP (again, by damped steps, as the Born charges had missed their sum rule) (101 atoms): 939 s on 16 vCPUs (Intel Xeon).", "r²SCAN+rVV10 elastic constants in VASP, with no result: 821 s on 16 vCPUs (AMD EPYC)."]}